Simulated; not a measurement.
{"property": "core-level binding energies and their shifts (XPS)", "surface": "fluorinated monoclinic HfO₂(001), with 7.6 bridging F per nm²", "species": "HF (hydrogen fluoride), after a reaction on the surface. It is split into F (bonded to the surface's Hf) and H (bonded to the surface's O). Within the adsorbate 1 F–H bond opened.", "structure_from": "r²SCAN+rVV10 in our DFT code relaxed it, after a search with a learned potential. That search was for the whole adsorbate and met this product on the way, so other products may lie lower, and the barrier to it wasn't calculated. In that functional it lies at -1.67 eV from the clean slab and the free adsorbate.", "series": ["Core levels of the products of the adsorption of the hydrides of C, N, O and F on fluorinated monoclinic HfO₂(001), with 7.6 bridging F per nm², changing the element", "Core levels of the products of the adsorption of the hydrogen halides on fluorinated monoclinic HfO₂(001), with 7.6 bridging F per nm², changing the halogen", "Core levels of the products of the adsorption of fluorinating gases on fluorinated monoclinic HfO₂(001), with 7.6 bridging F per nm², changing the gas", "Core levels of the products of the adsorption of HF on monoclinic HfO₂(001), changing how the surface is ended"], "slab": "The slab was cut from the bulk crystal, with 4 trilayers, of which the lowest is held. Water was split on it, at places that were sought with the learned potential PET-MAD and ranked in r²SCAN+rVV10, and each OH was then replaced by F. Its back has the same ending, which is held too. Here its cell has 17 F, 56 O, 32 Hf and H in all, on 1.06 nm², which makes 0.95 of the added species per nm². A form in which half of the F have changed places with O is lower by about 0.01 eV for each F. The clean face is metastable, as a rearranged form of a slab of 104 atoms lies about 0.2 eV lower in r²SCAN+rVV10.", "definition": "A binding energy is the energy that takes one electron out of that atom's core shell, with the other electrons relaxed and the nuclei held, as in the main line of an X-ray photoelectron spectrum (XPS). It counts from the clean face's vacuum level, with the substrate's own lines held where they are on the clean face, as spectra are aligned in practice. A measured spectrum counts from the sample's Fermi level, and so lies several eV lower, so it's the distances between the lines here, the substrate's included, that compare with one. A shift is this line less the other, so that a positive one is a higher binding energy. Its initial-state part is the change in the depth of the shell's Kohn–Sham level without a hole, and its final-state part is the rest, which is negative where the hole is better screened. Satellites, multiplets and vibrations are left out.", "method": "Plane-wave PAW DFT in VASP 6.6.1, in r²SCAN, HSE06 and PBEsol, all on that one structure, with a cutoff of 450 eV, real-space projectors, Gaussian smearing of 0.05 eV, the Γ point, and the Coulomb kernel cut off across the vacuum. The PAW files are F, O, Hf_sv_GW and H. Each energy is the difference of two self-consistent total energies, with and without the hole (ΔSCF). The hole is spherical and has no spin, and the rest of the core is frozen. The runs have no spin. The electron leaves the slab. Our own classical correction turns the thin slab, with a hole in every cell, into a thick solid with one hole. It treats the hole as a charge in a layered dielectric (after Komsa and Pasquarello, Phys. Rev. Lett. 110, 095505, 2013), whose permittivity is the slab's own answer to a field in r²SCAN. With a hole the bands' fillings are held, with few or no empty bands, so VASP's warnings of too few bands and of their order are expected. The energy is minimised until a step gains under 3 meV, or for at most 16 steps (twice, if those still gain over 30), in PBEsol from the ground state's orbitals, and then in each other functional from the last one's. That aims at the state which grows out of the ground state, though where the hole pulls an empty level down, electrons can drift into it. Charges are Bader's, from critic2, and count the hole's own. They're only a rough guide to a shift, since a hole makes its atom's basin swell, and the border between two atoms of one element moves easily. So a species' gain of Bader electrons overstates what the hole draws from the slab, most of all where its atom is bonded to the surface. A bond here is a distance within about 0.4 Å of the sum of two covalent radii.", "scale": "The calculation gives only differences, so each functional is made to match one measured line of each element, which no shift depends on: F 1s at 694.31 eV in HF gas (as given by Beach, 1985); Hf 4f7/2 at 14.2 eV from the Fermi level in hafnium (as given by the X-Ray Data Booklet), with HSE06 made to match r²SCAN on HfCl4 gas instead; O 1s at 539.9 eV in H2O gas (as given by Ozaki et al., 2016). ", "known_errors": "Our lab check was on OH, water and small molecules on oxides, half of them on TiO₂. r²SCAN missed 14 measured shifts between two lines of one element in one sample by 0.30 eV on average, or 11% of their mean size (HSE06 by 0.31 eV and PBEsol by 0.29 eV), and by 1.1 at most, and had the right sign in 14 of the 14 of 0.2 eV or more. It missed 4 distances between lines of unlike elements by 0.34 eV on average, or 0.16% (HSE06 by 0.26 eV and PBEsol by 0.53 eV), and by 0.5 at most. That met our own marks. It had no case like this one, with such a species on this sort of substrate, so these values' errors may be larger. A transition metal's own line in a compound is less sure: r²SCAN missed 6 measured shifts of Ti, Cr, Fe and Co between gases by 0.45 eV on average, or 18% (HSE06 by 0.30 eV). The scale of Hf is set in a metallic crystal, and carries over to other materials less well. On such scales r²SCAN's binding energies of gases were off from measurements by -0.1 to +0.1 eV for Sn, -1.2 to -0.3 eV for Ti, -1.1 to -0.3 eV for Cr, +0.3 to +0.4 eV for Fe and +0.2 to +0.9 eV for Co (at most 0.3%), and no other element was tested. A distance between such a line and another element's has that error too, and shifts between like compounds should be surer. On the molecules by which we chose the PAW files, r²SCAN's shifts differed on average from those of all-electron PySCF, whose whole core relaxes, by 0.03 eV for F (3%; 8 molecules; 0.01 eV in the final-state part alone), 0.04 eV for Hf (2%; 3 molecules; 0.25 eV in the final-state part alone) and 0.03 eV for O (2%; 8 molecules; 0.05 eV in the final-state part alone). In tests on a few insulators and semiconductors, a line moved by 0.03 eV on average and 0.16 at most with the holes twice as far apart, at the same coverage (21 holes, in PBEsol); by 0.03 eV on average and 0.10 at most with a thicker slab (9 holes, in PBEsol); by 0.01 eV on average and 0.08 at most with a finer k-mesh (15 holes, in PBEsol); by 0.03 eV on average and 0.13 at most with a cutoff of 600 eV and exact projectors (9 holes, in r²SCAN). Between our thin slabs of one compound, the distance of the substrate's own lines from each other varies by up to about 0.4 eV (0.7 in SrTiO₃). No shift of a surface species from a free molecule was checked against measurements, and such a one also has the error of the face's vacuum level. The lines are for this coverage, and include the field of the species in the other cells. In three PBEsol tests outside metals, a quarter of the coverage moved a line by 0.14 to 0.37 eV, or 14 to 27% of the species' change to the vacuum level. A line also depends on its structure: bonds 0.02 Å shorter moved one molecule's Hf 4f by 0.22 eV.", "substrate": {"about": "Its own lines are of a hole on one atom near the clean slab's middle, which is only 5 Å under its outermost atoms, moved by their initial-state shifts to the mean of that element's atoms there.", "binding_energy_eV": {"Hf 4f7/2": {"r²SCAN": 22.56, "HSE06": 22.59, "PBEsol": 22.15}, "O 1s": {"r²SCAN": 536.44, "HSE06": 536.48, "PBEsol": 536.52}}, "standard_deviation_of_those_atoms'_levels_in_r²SCAN_eV": {"Hf": 0.04, "O": 0.17}, "electronic_permittivity_in_the_slab's_middle_in_r²SCAN": 4.3, "change_of_the_vacuum_level_from_the_clean_face's_in_r²SCAN_eV": 0.05}, "lines": [{"line": "F 1s", "atom": "F1", "which_is": "F, bonded to Hf of the surface", "atoms_like_it_with_itself": 1, "bond_lengths_ang": {"surface Hf": [1.92]}, "height_over_the_clean_face's_outermost_heavy_atom_ang": 0.8, "binding_energy_eV": {"r²SCAN": 689.85, "HSE06": 689.81, "PBEsol": 689.87}, "shifts": [{"from": "free HF's F bonded to H", "eV": {"r²SCAN": -4.46, "HSE06": -4.5, "PBEsol": -4.44}, "initial-state_part_in_r²SCAN_eV": -0.94, "final-state_part_in_r²SCAN_eV": -3.52}], "in_r²SCAN": {"bader_charge_without_and_with_the_hole_e": [-0.7, 0.04], "species'_gain_of_bader_electrons_with_the_hole": 0.26, "correction_for_the_hole's_images_already_included_eV": 3.1}}, {"line": "Hf 4f7/2", "atom": "Hf2", "which_is": "surface Hf bonded to 4 O and 2 F, and to F of the species", "atoms_like_it_with_itself": 1, "bond_lengths_ang": {"O": [2.04, 2.12, 2.22, 2.32], "F": [2.09, 2.11], "species F": [1.92]}, "height_over_the_clean_face's_outermost_heavy_atom_ang": -0.9, "binding_energy_eV": {"r²SCAN": 23.06, "HSE06": 23.12, "PBEsol": 22.62}, "shifts": [{"from": "the substrate's own line", "eV": {"r²SCAN": 0.5, "HSE06": 0.53, "PBEsol": 0.47}, "initial-state_part_in_r²SCAN_eV": 0.0, "final-state_part_in_r²SCAN_eV": 0.5}], "in_r²SCAN": {"bader_charge_without_and_with_the_hole_e": [2.73, 2.93], "correction_for_the_hole's_images_already_included_eV": 2.86}}, {"line": "O 1s", "atom": "O3", "which_is": "surface O bonded to H and 2 Hf", "atoms_like_it_with_itself": 1, "bond_lengths_ang": {"H": [0.97], "Hf": [2.08, 2.12]}, "height_over_the_clean_face's_outermost_heavy_atom_ang": -0.1, "binding_energy_eV": {"r²SCAN": 538.12, "HSE06": 538.16, "PBEsol": 538.09}, "shifts": [{"from": "the substrate's own line", "eV": {"r²SCAN": 1.68, "HSE06": 1.68, "PBEsol": 1.57}, "initial-state_part_in_r²SCAN_eV": 0.43, "final-state_part_in_r²SCAN_eV": 1.25}], "in_r²SCAN": {"bader_charge_without_and_with_the_hole_e": [-1.31, -0.82], "correction_for_the_hole's_images_already_included_eV": 2.96}}], "agreement_of_the_functionals": {"shifts_whose_sign_they_agree_on": 3, "shifts_whose_sign_they_disagree_on": 0, "their_mean_span": "0.08 eV, or 3% of the shifts' mean size"}, "clean_face's_top_atoms'_binding_energies_in_r²SCAN_eV": ["F bonded to 2 Hf, 0.0 Å deep: 690.91", "Hf bonded to 4 O and 2 F, 1.1 Å deep: 22.73", "O bonded to 2 Hf, 0.2 Å deep: 535.68", "Hf bonded to 5 O and 2 F, 1.4 Å deep: 22.87", "O bonded to 3 Hf, 1.7 Å deep: 536.38", "O bonded to 4 Hf, 2.5 Å deep: 536.84", "F bonded to 2 Hf, 0.6 Å deep: 691.46"], "structure": {"about": "In Å, with z along the outward normal. The atoms with lines are numbered, and the rest of the species and the slab's nearest atoms follow.", "cell_ang": [[10.179, 0.0, 0.0], [0.0, 10.368, 0.0], [0.0, 0.0, 22.0]], "atoms": ["F1 0.00 0.00 0.00", "Hf2 -0.66 -0.51 -1.73", "O3 -2.29 0.60 -0.95", "H -2.06 0.83 -0.04", "O 0.58 0.87 -2.59", "Hf -2.87 2.05 -2.33", "F 0.92 -1.86 -1.55", "F -1.80 -2.00 -0.79", "O -1.26 -2.02 -3.24", "O -1.80 0.53 -3.47", "F -1.73 3.10 -0.89", "O -4.53 0.90 -2.60", "F -4.19 -1.73 -1.48", "O 3.12 0.64 -1.05", "Hf -2.78 -3.19 -2.20", "F -4.18 3.46 -1.47", "Hf -0.19 1.60 -4.47"]}, "run_times": ["the ground state of a slab in VASP, in PBEsol and then r²SCAN and then HSE06, with its answer to a field (106 atoms): 1,823 s on 16 vCPUs (AMD EPYC).", "a core hole of a slab in VASP, in PBEsol and then r²SCAN and then HSE06, 3 runs (106 atoms): 1,250 to 2,200 s each on 16 vCPUs (AMD EPYC, Intel Xeon)."]}